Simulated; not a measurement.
{"formula": "Fe3Ni", "space_group": "P4/mmm", "property": "electric field gradients and quadrupole couplings", "method": {"name": "r²SCAN", "program": "our DFT code", "known_error": "In our tests on 74 crystals, none a known magnet or with a U, 83 quadrupole couplings lay typically 10% from the measured ones, but small ones can be far off, and in four salts with nearly degenerate d orbitals Fe's Mössbauer splittings were mostly 1.6 to 3 times too large."}, "notes": ["The gradients are for atoms at rest. Vzz is the tensor's principal value of largest size. A coupling is the size of eQVzz/h, for the isotope's tabulated quadrupole moment Q (Stone, IAEA, INDC(NDS)-0833, 2021). A site's number counts its element's sites in the structure's order.", "The gradient at Ni is less sure than the known error says. In our repeats of gradients over 0.3 × 10²¹ V/m² that passed our other checks, our DFT code's and VASP's sizes differed by over a quarter at 17 of 48 sites of Ni and 12 of 44 of Ir, against 4% of all others.", "The gradients are those of the magnetic state, whose order, uneven filling of the orbitals or slight distortion can give a site a gradient or an asymmetry that the structure's symmetry forbids. Where it makes a site's atoms differ, the largest is given. An NQR line leaves out the hyperfine field of that order, which would split it.", "The remaining notes are on the crystal's structure and ground state.", "r²SCAN puts the magnetic metals Cr, Fe and Co too low in energy beside many of their compounds, so one that has been made can seem unstable, most of all where that element is among its competing phases.", "r²SCAN can give a metal moments that are too large, or that the real one lacks, and can choose the wrong order."], "caution": "Some of these results are doubtful; see the notes after them.", "values": {"sites": {"Fe1": {"Vzz_1e21_V_per_m2": -2.14, "asymmetry": 0.0}, "Fe2": {"Vzz_1e21_V_per_m2": 3.9, "asymmetry": 0.85}, "Ni": {"Vzz_1e21_V_per_m2": -0.43, "asymmetry": 0.0, "Vzz_axis": "along c", "isotope": "61Ni", "quadrupole_coupling_size_MHz": 1.67, "highest_NQR_line_MHz": 0.835}}}, "structure": {"cell": {"a": 3.989, "c": 2.911}, "sites": [["Fe", "1a", 0, 0, 0], ["Fe", "2e", 0, 0.5, 0.5], ["Ni", "1c", 0.5, 0.5, 0]], "relaxed_in": "r²SCAN", "starting_structure": "a guess, made by putting other elements into another crystal's structure, and relaxing or resizing it with learned potentials"}, "ground_state": {"method": "r²SCAN", "program": "our DFT code", "energy_above_hull_meV_per_atom": 25, "magnetic_order": "ferromagnetic"}, "notes_on_the_results": {"notes": ["By Löwdin's projections, Ni's d orbitals hold 8.75 electrons, and dxy + dx²−y² − (dxz + dyz)/2 − dz² is −0.08, with z along the axis of Vzz. These counts move charge from anions to cations, so they compare only between sites with like neighbours, and to about 0.03 electron. A positive imbalance makes Vzz more positive, but uneven p orbitals, which aren't counted, often outweigh it.", "At Fe1 and Fe2, a coarser mesh of k-points may change the gradient by up to a quarter, or by 0.04 × 10²¹ V/m² where it is small.", "Where the asymmetry is near 1, Vzz's sign and axis say little."]}, "run_times": {"this_property": ["Our DFT code, r²SCAN single point with electric field gradients, 2 runs (4 atoms, spin-polarised): 38 s (8,550 k-points) and 87 s (21,168 k-points) on 16 vCPUs (AMD EPYC).", "Our DFT code, r²SCAN single point (4 atoms, 4,536 k-points, spin-polarised): 83 s on 4 vCPUs (AMD EPYC).", "Together these used 39 vCPU-minutes."]}}